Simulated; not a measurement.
{"formula": "Y6Zn5In", "space_group": "Immm", "property": "Bader charges", "method": {"name": "r²SCAN, with Bader's analysis of the density", "program": "our DFT code", "known_error": "In our tests on over 100 crystals, our DFT code's and VASP's mean charges of an element differed by 0.01 e in the median, and by about 0.3 e at most, in perchlorates, where our DFT code's match a calculation with all the electrons."}, "notes": ["Sites are numbered by element in the order of the structure's list, and are given only where an element's atoms differ by 0.05 e or more.", "A Bader charge is not an oxidation state: in a salt it's usually smaller, and in an alloy it also counts how the atoms share the space.", "Our own script averages the atoms' charges, and gives any maximum of the density on a bond between two like atoms of a non-metal or metalloid to those atoms.", "Electrons between the atoms, as in an electride, count as an atom's unless the density has a maximum there."], "values": {"mean_charges_e": {"Y": 1.48, "Zn": -1.45, "In": -1.65}, "charges_of_unlike_sites_e": {"Zn1": -1.39, "Zn2": -1.55, "Zn3": -1.37}, "mean_basin_volumes_Å3": {"Y": 17.7, "Zn": 27.9, "In": 34.4}}, "structure": {"cell": {"a": 5.082, "b": 7.231, "c": 15.246}, "sites": [["Y", "4g", 0, 0.2388, 0], ["Y", "8l", 0, 0.2558, 0.3293], ["Zn", "2b", 0, 0.5, 0.5], ["Zn", "4i", 0, 0, 0.1675], ["Zn", "4j", 0.5, 0, 0.335], ["In", "2c", 0.5, 0.5, 0]], "relaxed_in": "r²SCAN", "starting_structure": "a calculated one from the Alexandria database"}, "ground_state": {"method": "r²SCAN", "program": "our DFT code", "energy_above_hull_meV_per_atom": 13, "magnetic_order": "none"}, "run_times": {"this_property": ["Our DFT code, r²SCAN single point with Bader charges (12 atoms, 320 k-points): 10 s on 16 vCPUs (AMD EPYC)."]}}